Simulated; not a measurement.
{"subject": "Diffusion of one Ir adatom on Ir(111) with Sb in a quarter of its top layer", "series": ["Ir adatoms on Ir(111), with a solute in a quarter of its top layer, in which the solute changes"], "method": {"r²SCAN+rVV10": "Plane-wave PAW in the DFT code, with a cutoff of 570 eV (the middle of a smooth one), 3 × 3 k-points centred on Γ, Gaussian smearing of 0.15 eV extrapolated to zero, and a dipole correction. Spin is collinear, with a free moment. Each site and saddle is converged to 0.03 eV/Å on DFT's own forces, and each saddle's DFT curvature along its path is negative or nearly zero, unless a doubt says otherwise. Forces had an SCF tolerance of 1e-6 eV an atom, which is looser than the default. Each energy had the default, and the program's search for lower electronic states.", "PBEsol": "Converged in the same way at its own lattice constant (-0.1%), with a cutoff of 420 eV. Its points began at r²SCAN+rVV10's, and it had no search of its own for other sites or paths.", "RPBE": "Converged in the same way at its own lattice constant (+1.4%), with a cutoff of 420 eV. Its points began at r²SCAN+rVV10's, and it had no search of its own for other sites or paths.", "search": "The learned potential PET-MAD-S v1.6.0 and then PET-OMAD-S v1.0.0, corrected to this case's 81 r²SCAN+rVV10 points, proposed the structures. From 12 unlike places it found 3 sites and traced 3 paths between sites. Exchange with the surface's atoms isn't covered. Every energy here is DFT's, but which sites a saddle joins, and the stability of each point in other directions, rest on that corrected potential.", "left_out": "The energies have no zero-point or thermal part, and no spin–orbit coupling. The cell is neutral, and the surface has no defects but those named."}, "known_errors": ["No measurement on a strained, capped, alloyed or partly covered metal was compared. Against 87 measured barriers on flat faces, mostly of metals, r²SCAN+rVV10's median error is 26% (0.08 eV), more often too high than too low, which misses our mark of 20%. Between cases that share an adatom or a substrate and differ by over 0.1 eV, it has the right order in 169 of 186 pairs, with a mean error of 47% of the mean difference. The measurements have errors too, and those of different laboratories sometimes differ severalfold. On the 67 that all three have, the median errors are 25% in r²SCAN+rVV10, 26% in PBEsol and 19% in RPBE.", "Against 26 measured adsorption energies of metal atoms, nearly all on metals, r²SCAN+rVV10's median error is 26% (0.53 eV; always guessing the measured median gives 15%), and it binds too strongly in 21. That misses our mark of 10%.", "A harder search from other starts, begun on another potential, was made for 24 random cases of this sort. It changed none of 31 barriers by over 0.03 eV, and 2 more had a value in only one of the searches. Rearranged structures are only met by chance, and it met one over 0.1 eV below the usual search's lowest in 1 of those cases. In one its lowest site was 1.6 eV (20%) higher.", "In 15 random cases on flat metals, two more layers with a finer k-mesh and more vacuum changed barriers by a mean of 0.01 eV (2% of their mean size) and at most 0.03 eV, and adsorption energies by a mean of 0.04 eV (1% or less of their mean size) and at most 0.14 eV. In 1 case the larger cell gave no barrier. In one more the two cells' lowest sites were unlike structures, 2.8 eV apart.", "In 11 random cases on flat metals, a wider cell changed barriers by a mean of 0.01 eV (3% of their mean size) and at most 0.07 eV, and adsorption energies by a mean of 0.04 eV (1% of their mean size) and at most 0.11 eV. In one more the two cells' lowest sites were unlike structures, 1.1 eV apart."], "meanings": "An adsorption energy is from the clean slab and the free atom, and is negative where the atom binds. A barrier for hopping is the highest saddle on the lowest route that was found from the adatom's lowest site to a copy of it, less that site's energy. A structure counts as rearranged, and not as a site, if an atom of the slab has left its place, or if the adatom lies over 2 Å below where it would touch the slab from above (by covalent radii).", "doubts": ["Some of these results are doubtful; see the notes after them."], "energies_eV": {"adsorption energy": {"r²SCAN+rVV10": -5.078, "PBEsol": -5.751, "RPBE": -4.481}, "adsorption energy in the rearranged structure": {"r²SCAN+rVV10": -8.256}}, "not_found": ["r²SCAN+rVV10 has no barrier for hopping in the easiest direction, as the paths that were tried lead down into a rearranged structure."], "agreement_between_methods": ["The adsorption energy spans 1.270 eV among these 3 methods, or 25% of their mean size.", "They agree on the sign of each energy that more than one of them gives."], "sites_and_saddles_in_r²SCAN+rVV10": {"lowest site": {"place": "0.4 Å from an fcc hollow (above no atom of the second layer)", "nearest_neighbours_A": "1 Ir at 2.43, 1 Ir at 2.45, 1 Ir at 2.71, 1 Sb at 2.84", "height_over_the_clean_slab's_outermost_atom_A": 1.47, "most_displaced_atom_of_the_slab": "Sb, by 0.58 Å", "adatom's_Bader_charge_e": -0.23, "adatom's_Hirshfeld_moment_muB": 0.35, "cell's_moment_muB": 0.49, "change_in_the_work_function_eV": -0.25, "atoms_around_the_adatom_A": "Ir 0.00 0.00 0.00; Ir 0.87 -1.28 -1.87; Ir -0.20 1.48 -1.95; Ir -1.85 -0.70 -1.85; Sb 2.30 1.40 -0.88; Sb -0.49 -3.41 -0.97; Sb -3.18 1.48 -1.04; Ir 3.55 -0.73 -1.93"}, "other site 1": {"energy_over_the_lowest_site_eV": 0.186, "place": "0.2 Å from a bridge", "nearest_neighbours_A": "1 Ir at 2.44, 1 Ir at 2.48, 1 Sb at 2.73, 1 Ir at 2.81", "height_over_the_clean_slab's_outermost_atom_A": 1.53, "most_displaced_atom_of_the_slab": "Sb, by 0.63 Å", "adatom's_Bader_charge_e": -0.23, "adatom's_Hirshfeld_moment_muB": 0.53, "cell's_moment_muB": 0.85, "change_in_the_work_function_eV": -0.27, "atoms_around_the_adatom_A": "Ir 0.00 0.00 0.00; Ir -0.32 -1.34 -2.01; Ir 0.89 1.15 -2.00; Sb 2.26 -1.24 -0.90; Ir -1.83 0.96 -1.91; Sb -3.27 -1.26 -1.53; Sb -0.52 3.46 -1.56; Ir 3.53 0.91 -2.01"}, "rearranged structure": {"energy_over_the_lowest_site_eV": -3.178, "nearest_neighbours_A": "1 Ir at 2.59, 1 Sb at 2.60, 1 Ir at 2.62, 1 Ir at 2.66, 1 Ir at 2.72, 1 Ir at 2.73, 1 Ir at 2.74, 1 Ir at 2.75, 1 Ir at 2.77, 1 Ir at 2.78", "height_over_the_clean_slab's_outermost_atom_A": -0.4, "most_displaced_atom_of_the_slab": "Sb, by 2.26 Å, with its neighbours 1 Ir at 2.60, 2 Ir at 2.62 Å", "adatom's_Bader_charge_e": -0.16, "adatom's_Hirshfeld_moment_muB": 0.0, "change_in_the_work_function_eV": -0.08, "atoms_around_the_adatom_A": "Ir 0.00 0.00 0.00; Ir -1.28 2.25 -0.08; Sb 1.36 -0.81 2.06; Ir -2.62 -0.01 -0.07; Ir -1.30 -2.32 -0.10; Ir 1.39 2.34 -0.08; Ir 2.73 0.00 -0.03; Ir -1.31 -0.81 -2.27; Ir 0.05 1.55 -2.27; Ir 1.41 -0.82 -2.24; Ir 1.38 -2.41 -0.02; Ir -2.68 1.55 -2.25; Ir 2.75 1.54 -2.24; Ir 0.05 -3.15 -2.24"}}, "clean_surface": {"work_function_eV": {"r²SCAN+rVV10": 4.81, "PBEsol": 4.75, "RPBE": 4.49}, "top_layer's_d_band_centre_from_the_Fermi_level_eV": {"r²SCAN+rVV10": {"Ir": -2.23}}}, "free_atom": {"moment_muB": {"r²SCAN+rVV10": 3.0, "PBEsol": 3.0, "RPBE": 3.0}}, "notes_on_the_results": {"doubts": ["The search met a structure in which the atom has gone beneath the surface, or displaced or reacted with its atoms, and which is 3.18 eV lower in r²SCAN+rVV10. So any barriers are those of a metastable adatom, and the barrier to that structure, which wasn't calculated, may be lower.", "For the clean slab, the program warned in r²SCAN+rVV10 that it couldn't rule out a lower magnetic state.", "The clean slab takes another structure in RPBE than in r²SCAN+rVV10, so their values are for unlike surfaces."]}, "run_times": ["r²SCAN+rVV10 relaxation of a bulk metal in the DFT code (1 atoms): 12 s on 8 vCPUs (AMD EPYC).", "r²SCAN+rVV10 relaxation of a clean slab (64 atoms): 1,606 s on 16 vCPUs (AMD EPYC).", "search for sites and paths on the learned potential PET-MAD-S v1.6.0 (65 atoms): 2,457 s on 8 vCPUs (Intel Xeon).", "r²SCAN+rVV10 single points that steer the search in the DFT code, 22 runs (65 atoms): 165 to 701 s each on 16 vCPUs (AMD EPYC, Intel Xeon).", "search for sites and paths on the learned potential PET-OMAD-S v1.0.0, corrected to the DFT points so far, 2 runs (65 atoms): 307 to 984 s each on 16 vCPUs (AMD EPYC).", "search for sites and paths on the learned potential PET-OMAD-S v1.0.0, corrected to the DFT points so far, 2 runs (65 atoms): 120 to 1,942 s each on 8 vCPUs (AMD EPYC).", "r²SCAN+rVV10 points that settle a minimum, and its search for lower states, in the DFT code, 5 runs (65 atoms): 950 to 3,352 s each on 16 vCPUs (AMD EPYC, Intel Xeon).", "r²SCAN+rVV10 points that settle a saddle, and its search for lower states, in the DFT code, 4 runs (65 atoms): 947 to 2,382 s each on 16 vCPUs (AMD EPYC, Intel Xeon).", "r²SCAN+rVV10 single point of a clean slab, with the search for lower states, in the DFT code (64 atoms): 2,195 s on 16 vCPUs (Intel Xeon).", "r²SCAN+rVV10 states of a free atom in the DFT code (1 atoms): 242 s on 8 vCPUs (AMD EPYC).", "PBEsol relaxation of a bulk metal in the DFT code (1 atoms): 8 s on 8 vCPUs (AMD EPYC).", "PBEsol relaxation of a clean slab, 2 runs (64 atoms): 20 to 333 s each on 16 vCPUs (AMD EPYC, Intel Xeon).", "PBEsol single point of a clean slab, with the search for lower states, in the DFT code (64 atoms): 199 s on 16 vCPUs (AMD EPYC).", "PBEsol states of a free atom in the DFT code (1 atoms): 30 s on 8 vCPUs (AMD EPYC).", "PBEsol points that settle a minimum, and its search for lower states, in the DFT code (65 atoms): 451 s on 16 vCPUs (AMD EPYC).", "RPBE relaxation of a bulk metal in the DFT code (1 atoms): 9 s on 8 vCPUs (AMD EPYC).", "RPBE relaxation of a clean slab, 2 runs (64 atoms): 26 to 284 s each on 16 vCPUs (AMD EPYC).", "RPBE single point of a clean slab, with the search for lower states, in the DFT code (64 atoms): 229 s on 16 vCPUs (AMD EPYC).", "RPBE states of a free atom in the DFT code (1 atoms): 49 s on 8 vCPUs (AMD EPYC).", "RPBE points that settle a minimum, and its search for lower states, in the DFT code (65 atoms): 609 s on 16 vCPUs (AMD EPYC)."]}